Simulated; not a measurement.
{"property": "adsorption energy", "adsorbate": "N2", "adsorbate_name": "nitrogen", "adsorbate_formula": "N2", "surface": "bare NiAl(110)", "series": ["Adsorption of light diatomic gases on bare NiAl(110), changing the molecule", "Adsorption of N2 on bare silicides and aluminides, changing the compound"], "definition": "The energy of the slab with one adsorbate, less those of the relaxed clean slab and the free adsorbate, so that a negative one means binding. It has no zero-point, thermal or spin–orbit term.", "method": "Plane-wave PAW DFT, with a dipole correction and Gaussian smearing of 0.2 eV, extrapolated to none. r²SCAN+rVV10 relaxed the slabs at a cutoff of 570 eV with a shifted 2×2 mesh, and their energies are single points with a Γ-centred 3×3 mesh. rev-vdW-DF2, vdW-DF2 and RPBE each relaxed the lowest structure and its references again, with no search of its own (so a looser form may be lower in it) and with the slab scaled to its own lattice, at 510 eV (570 for vdW-DF2). The free adsorbate is in a box, at Γ with 0.01 eV of smearing. The DFT code's cutoffs are the middle of a smooth edge, and its single points have its search for lower electronic states. The slab's runs have no spin.", "slab": "The slab was cut from the bulk crystal, with 4 atomic layers. The lowest 2 are held at the bulk's places. Its cell has 32 Ni and 32 Al, and one adsorbate on one side, which is 1.08 per nm².", "search": "The learned potential PET-MAD with D3 and another learned potential proposed poses from 208 starts and 24 further moves. DFT took a few steps in 10 trials, and went on to relax 4. The search was for the whole molecule, and didn't look for its reactions, whose products may lie much lower. Starts were put in contact, so a barrier may lie between the gas and a structure here.", "known_errors": "Against 16 measured energies of NH₃ and small organic molecules on Cu, Ag, Au and Pt, r²SCAN+rVV10 failed our check. It missed them by 0.22 eV on average (31% of their mean), always binding too strongly, and changes between like cases by 0.22 eV (42%). The other methods' errors in the energies were 11% in rev-vdW-DF2, 34% in vdW-DF2 and 55% in RPBE (4 cases). Against the RPA on its own structures, on Cu, Ru, Mo and TiN, r²SCAN+rVV10 bound molecules more strongly by 0.42 eV on average (44%, in 38 cases), and atoms and radicals by 0.45 eV (12%, in 17). rev-vdW-DF2 did so by 21% and 13%. In 70 random cases, two searches that were at least as thorough as this one differed by over 0.05 eV in five (by up to 1.2 eV, or about 50%), and in a sixth only one of them found a minimum with the molecule whole. So a lower structure is missed in a few per cent or more. In 25 cases, 1.3 to 2 times the area moved the energy by 0.02 eV on average (1%), and 0.19 at most. On ten metallic faces two more held layers moved CO's and O's energies by 0.06 eV on average (2%), and by 0.13 at most.", "adsorption_energy_eV": {"r²SCAN+rVV10": -0.21, "rev-vdW-DF2": -0.16, "vdW-DF2": 0.09, "RPBE": 0.17}, "agreement": "The functionals disagree on the sign, which is negative only in r²SCAN+rVV10 and rev-vdW-DF2. They span 0.38 eV, or 181% of r²SCAN+rVV10's value.", "in_r²SCAN+rVV10": {"geometry": {"about": "A bond here is a distance within 0.4 Å of the sum of two covalent radii, or 0.3 Å with H.", "binding": "1 of its N is bonded to 1 Ni of the surface.", "bonds_to_the_surface": {"adsorbate N to surface Ni": {"ang": [1.84], "bond_index_ICOBI": [0.35]}}, "height_of_its_lowest_N_over_the_outermost_Al_and_Ni_ang": 2.02, "its_most_changed_bonds_free_and_adsorbed_ang": {"N–N": [[1.092, 1.108]]}, "largest_move_in_the_slab_but_for_H_ang": {"Ni": 0.28}, "shortest_distance_to_its_periodic_images_ang": 9.9}, "parts_of_the_energy_eV": {"straining_the_slab": 0.28, "straining_the_adsorbate": 0.02, "joining_the_two_in_those_shapes": -0.51}, "rVV10's_term_within_the_whole_eV": -0.12, "bader_charges_e": {"net_on_the_adsorbate's_atoms": -0.22, "at_its_closest_bonds_before_and_after": {"adsorbate N": [0.0, -0.29], "surface Ni": [-1.81, -1.09]}}, "dipole_of_the_free_adsorbate_debye": 0.0, "work_function_clean_and_covered_eV": [4.87, 4.82], "d_band_centre_of_the_clean_site_from_the_fermi_level_eV": {"Ni": -1.65}, "vibrations": {"about": "Harmonic and unscaled. The slab is fixed but for atoms bonded to the adsorbate (unless 6.5 or more times as heavy as their partner), so some modes are partly the slab's. The zero-point change is with all of it fixed. The adsorbed list has only modes with over 12% of their kinetic energy on the adsorbate. Modes against the surface are rough, and those under 100 cm⁻¹ aren't listed.", "free_per_cm": [2430], "adsorbed_per_cm": [2242, 351, 342, 335, 125], "change_of_zero_point_energy_on_adsorption_eV": 0.06}, "other_relaxed_structures": [{"binding": "No atom of it is within bonding distance of the surface, and it has no ordinary hydrogen bond.", "energy_from_the_same_zero_eV": -0.09}], "structure": {"about": "In Å, from the slab's nearest atom, with z along the outward normal.", "cell_ang": [[11.43, 0.0, 0.0], [-5.715, 8.082, 0.0], [0.0, 0.0, 23.0]], "adsorbate": ["N 0.00 0.00 2.95", "N 0.00 0.00 1.84"], "nearest_atoms_of_the_slab": ["Ni 0.00 0.00 0.00", "Al 1.47 2.05 -0.14", "Al 1.47 -2.05 -0.13", "Al -1.48 2.05 -0.13", "Al -1.47 -2.05 -0.14", "Ni 2.90 0.00 -0.29", "Ni -2.91 0.00 -0.29", "Al 1.41 0.00 -2.14", "Al -1.41 0.00 -2.13", "Ni 0.00 2.01 -2.18"]}}, "as_the_other_functionals_relaxed_it": {"rev-vdW-DF2": {"lattice_longer_by_percent": 0.8, "bond_from_its_N_to_Ni_ang": 1.85}, "vdW-DF2": {"lattice_longer_by_percent": 2.8, "bond_from_its_N_to_Ni_ang": 1.95}, "RPBE": {"lattice_longer_by_percent": 2.1, "bond_from_its_N_to_Ni_ang": 1.88}}, "orbital_levels_from_the_vacuum_eV": {"about": "An empty level within 1.2 eV of the vacuum is left out.", "r²SCAN+rVV10": {"free_adsorbate": {"highest_filled": -10.7, "lowest_empty": -1.54}}}, "runs_below": "They are those on the slab with its adsorbate, and any that ran out of memory. The references' had like inputs, and are left out with their warnings. The first steps were stopped after six on purpose, which the DFT code can call a failure.", "run_times": ["relaxations with a learned potential, and not DFT (66 atoms): 19 s on one shared H100.", "search for poses with the learned potential PET-MAD-S 1.6.0 and D3 (66 atoms): 514 s on 16 vCPUs (AMD EPYC).", "r²SCAN+rVV10 first steps from several poses in the DFT code, 3 runs (66 atoms): 417 to 574 s each on 8 vCPUs (Intel Xeon).", "r²SCAN+rVV10 relaxation (66 atoms): 31 s on 8 vCPUs (AMD EPYC).", "r²SCAN+rVV10 forces at displaced structures, for vibrations, in the DFT code (66 atoms): 465 s on 8 vCPUs (AMD EPYC).", "r²SCAN+rVV10 single point, 4 runs (66 atoms): 155 to 278 s each on 8 vCPUs (AMD EPYC).", "rev-vdW-DF2 relaxation (66 atoms): 84 s on 8 vCPUs (AMD EPYC).", "rev-vdW-DF2 single point (66 atoms): 44 s on 8 vCPUs (AMD EPYC).", "vdW-DF2 relaxation (66 atoms): 159 s on 8 vCPUs (Intel Xeon).", "vdW-DF2 single point (66 atoms): 123 s on 8 vCPUs (AMD EPYC).", "RPBE relaxation (66 atoms): 57 s on 8 vCPUs (AMD EPYC).", "RPBE single point (66 atoms): 37 s on 8 vCPUs (AMD EPYC)."]}